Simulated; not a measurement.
{"formula": "CuNiF4", "space_group": "P2_1/c", "property": "band gap and magnetic moments under pressure", "method": {"name": "r²SCAN+U (U = 2.4 eV on Ni), from cells of slightly less and more volume with the shape and atoms relaxed, at 0 K", "program": "dft", "known_error": "In our tests of r²SCAN on nine mostly stiff crystals without moments, the gap's dE/d ln V was on average 1.0 eV from the measured one and its dE/dP 7 meV per GPa, though a soft crystal's error per GPa can be many times that, and those tests say nothing of a magnet's slopes."}, "notes": ["The remaining notes are on the crystal's structure and ground state.", "r²SCAN+U can choose the wrong magnetic order, or give one to a crystal that really has none."], "caution": "The crystal's structure or ground state is in some doubt; see the notes after the results.", "structure": {"cell": {"a": 5.467, "b": 4.605, "c": 5.699, "beta": 110.53}, "sites": [["Cu", "2a", 0, 0, 0], ["Ni", "2d", 0.5, 0, 0.5], ["F", "4e", 0.1611, 0.2068, 0.3795], ["F", "4e", 0.3448, 0.696, 0.6621]], "relaxed_in": "r²SCAN+U (U = 2.4 eV on Ni)", "starting_structure": "a guess, made by putting other elements into another crystal's structure, and relaxing or resizing it with learned potentials"}, "values": {"gap_slope_with_pressure_meV_per_GPa": -12.4, "gap_slope_with_log_volume_eV": 1.39, "least_direct_gap_slope_with_log_volume_eV": 1.45, "log_moment_slope_with_log_volume": 0.12, "hydrostatic_bulk_modulus_GPa": 113}, "ground_state": {"method": "r²SCAN+U", "program": "dft", "energy_above_hull_meV_per_atom": 6, "band_gap_eV": 1.37, "magnetic_order": "antiferromagnetic"}, "notes_on_the_results": {"notes": ["With 2% less and more volume (steps of 0.02 in ln V), and the shape and atoms relaxed, in the same magnetic order, the pressure changes by +2.38 and −2.12 GPa, which is a bulk modulus of 113 GPa. Each 1% of volume changes a by 0.20%, b by 0.40% and c by 0.45%, and the angles too.", "The r²SCAN+U gap changes by −26 meV when squeezed and by +30 meV when stretched, so dE/d ln V is 1.39 eV and dE/dP is −12.4 meV per GPa.", "The least direct gap changes by −27 meV when squeezed and by +31 meV when stretched, so its dE/d ln V is 1.45 eV and its dE/dP is −12.9 meV per GPa.", "The integral of the spin density's size, which is 0.48 μB per atom, changes by −0.25% when squeezed and by +0.25% when stretched, so d ln m/d ln V is 0.12.", "The remaining notes are on the crystal's structure and ground state.", "The crystal has moments on Cu, which has no U, and in our tests on such compounds the gap in r²SCAN+U was typically a third of HSE06's."]}, "run_times": {"this_property": ["r²SCAN+U relaxation in a fixed cell, 7 runs (12 atoms, 294 k-points, spin-polarised): from 42 s (3 steps) to 84 s (4 steps) on 16 vCPUs (AMD EPYC), summing to 6.2 min.", "r²SCAN+U single point with band energies, 3 runs (12 atoms, 294 k-points, bands at 132 k-points, spin-polarised): 27 to 37 s each on 16 vCPUs (AMD EPYC), summing to 1.7 min.", "Together these used 2.1 vCPU-hours."]}}